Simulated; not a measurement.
{"title": "The resistivity that WSi2's own point defects add", "method": "Plane-wave PAW DFT, at 570 eV with a Fermi–Dirac smearing of 0.1 eV. In a small cell of 81 sites, r²SCAN relaxed each defect from one or more shaken starts with no symmetry, and the lowest end was searched for lower electronic and magnetic states in each functional but LAK, which is run without spin, and only where r²SCAN finds no moment. A moment that gains under 0.01 eV is dropped. That form, and up to two within 0.2 eV of it, were then relaxed with their symmetry held in a large cell of 225 sites at the crystal's own lattice, which chose between them. The resistivity is that of a lone defect in the infinite metal, to all orders in the large cell's self-consistent potential (on 4×4×4 k-points), and is averaged over its equivalent sites and orientations. One at.% is one defect for each 100 of the crystal's atoms. PBEsol, RPBE and LAK take the same structure, scaled to their own volume of the crystal. It's the cold, dilute limit, with no phonons, clusters or Kondo effect, and with no spin–orbit coupling unless that is named.", "our tests": "In our r²SCAN tests on about ten symmetric defects in six good metals, a denser mesh or a smearing of 0.04 eV changed the resistivity by at most 2%, and a cell of half the size by at most 4% (or 5% for one very weak scatterer). On 28 impurities' places, about twice as many fresh starts of the same kinds found nothing lower by more than about 0.01 eV, but other kinds of start often did. The functionals' spread is no bound on the error.", "lab check": "This method passed its lab check on elemental metals. The main method differed from the measured residual resistivities of 67 solutes and vacancies, in 12 elemental metals, by 30% on average, where our limit for passing is 35%. The 6 vacancies were off by a factor of 1.6 on average (5 too high), and the 12 solutes in cobalt by a factor of 1.6 on average (11 too low). The worst was a magnetic solute, too low by a factor of 4.9 in r²SCAN, but within a quarter in three other functionals. The main method differed from 6 less certain values, among them Ru's only two, by a factor of 2.3 on average. We found no measurement for Rh, Ir or a compound.", "host": {"formula": "WSi2", "structure": "C11b", "space group": "I4/mmm (139)", "a, b and c in r²SCAN, Å": [3.212, 3.212, 7.804]}, "defects": [{"defect": "W begun between the sites, with a host atom displaced", "the added resistivity in the dilute limit, in µΩ·cm per at.%, as a mean over directions": {"r²SCAN": 155.0, "PBEsol": 141.0, "RPBE": 137.0, "LAK": 157.0}, "the methods' range, as % of their mean": 14, "that resistivity along each axis, in r²SCAN": {"a": 117.0, "c": 230.0}, "that resistivity from the small cell, in r²SCAN": {"relaxed": 163.0, "relaxed, with spin–orbit coupling": 172.0}, "the relaxed defect, in r²SCAN": {"nearest atoms' distances from it, Å (and those of their sites in the perfect crystal)": ["1 Si at 2.37 (0.96)", "2 Si at 2.37 (2.14)", "1 Si at 2.40 (2.26)", "2 W at 2.49 (2.21)", "1 Si at 2.73 (2.82)", "1 W at 2.83 (2.71)"], "largest move of a host atom, Å": 1.48, "swelling of the crystal at a fixed number of sites, Å³, from the stress": 29.0}, "search": {"starts": 4, "of which ended in this form": 3, "next lowest ends, in r²SCAN": [{"eV higher, in the small cell": 0.24, "nearest atoms": {"Si": 5, "W": 2}, "shortest distance, Å": 2.31}]}, "doubts": ["Some of these results are doubtful; see the notes after them."], "notes_on_the_results": {"doubts": ["Defects add very much in this crystal, as they do in semimetals. The value is only the slope at vanishing concentration, with the pure, cold crystal's Fermi level. A whole at.% would shift and blur the bands, and may add far less, as it may at room temperature.", "A host atom has moved 1.48 Å from its site, so the name says only how the defect began, and the method is less reliable for it.", "Its r²SCAN energy of formation is about 0.3 eV lower than in the small cell, and so may not have converged."]}}, {"defect": "Si between the sites", "the added resistivity in the dilute limit, in µΩ·cm per at.%, as a mean over directions": {"r²SCAN": 123.0, "PBEsol": 98.2, "RPBE": 106.0, "LAK": 140.0}, "the methods' range, as % of their mean": 36, "that resistivity along each axis, in r²SCAN": {"a": 122.0, "c": 126.0}, "that resistivity from the small cell, in r²SCAN": {"relaxed": 198.0, "relaxed, with spin–orbit coupling": 209.0}, "the relaxed defect, in r²SCAN": {"nearest atoms' distances from it, Å (and those of their sites in the perfect crystal)": ["4 Si at 2.18 (1.74)", "4 W at 2.51 (2.53)"], "largest move of a host atom, Å": 0.46, "swelling of the crystal at a fixed number of sites, Å³, from the stress": 19.3}, "search": {"starts": 8, "of which ended in this form": 6, "next lowest ends, in r²SCAN": [{"eV higher, in the large cell": 0.0, "nearest atoms": {"Si": 4, "W": 3}, "shortest distance, Å": 2.18}]}, "doubts": ["Some of these results are doubtful; see the notes after them."], "notes_on_the_results": {"doubts": ["Defects add very much in this crystal, as they do in semimetals. The value is only the slope at vanishing concentration, with the pure, cold crystal's Fermi level. A whole at.% would shift and blur the bands, and may add far less, as it may at room temperature.", "The small cell's value is 61% higher, so the large one's may not have converged.", "Its r²SCAN energy of formation is about 0.5 eV lower than in the small cell, and so may not have converged.", "Another form lies within 0.04 eV, and may be the real one.", "In r²SCAN, PBEsol, RPBE and LAK the program warns that the defect's disturbance fills the supercell."]}}, {"defect": "a vacancy on the W site", "the added resistivity in the dilute limit, in µΩ·cm per at.%, as a mean over directions": {"r²SCAN": 68.8, "PBEsol": 71.9, "RPBE": 69.0, "LAK": 65.4}, "the methods' range, as % of their mean": 9, "that resistivity along each axis, in r²SCAN": {"a": 86.7, "c": 33.1}, "that resistivity from the small cell, in r²SCAN": {"relaxed": 71.7, "with the host's atoms left on their sites": 79.0, "relaxed, with spin–orbit coupling": 81.5}, "the relaxed defect, in r²SCAN": {"nearest atoms' distances from the empty site, Å (and those of their sites in the perfect crystal)": ["8 Si at 2.54 (2.61)", "2 Si at 2.61 (2.61)"], "largest move of a host atom, Å": 0.07, "swelling of the crystal at a fixed number of sites, Å³, from the stress": -3.0}, "search": {"starts": 1}, "doubts": ["Some of these results are doubtful; see the notes after them."], "notes_on_the_results": {"doubts": ["Defects add very much in this crystal, as they do in semimetals. The value is only the slope at vanishing concentration, with the pure, cold crystal's Fermi level. A whole at.% would shift and blur the bands, and may add far less, as it may at room temperature."]}}, {"defect": "a vacancy on the Si site", "the added resistivity in the dilute limit, in µΩ·cm per at.%, as a mean over directions": {"r²SCAN": 138.0, "PBEsol": 116.0, "RPBE": 123.0, "LAK": 155.0}, "the methods' range, as % of their mean": 29, "that resistivity along each axis, in r²SCAN": {"a": 147.0, "c": 121.0}, "that resistivity from the small cell, in r²SCAN": {"relaxed": 230.0, "with the host's atoms left on their sites": 369.0, "relaxed, with spin–orbit coupling": 255.0}, "the relaxed defect, in r²SCAN": {"nearest atoms' distances from the empty site, Å (and those of their sites in the perfect crystal)": ["1 Si at 2.43 (2.58)", "4 Si at 2.47 (2.63)", "4 W at 2.68 (2.61)", "1 W at 2.70 (2.61)"], "largest move of a host atom, Å": 0.16, "swelling of the crystal at a fixed number of sites, Å³, from the stress": -2.3}, "search": {"starts": 1}, "doubts": ["Some of these results are doubtful; see the notes after them."], "notes_on_the_results": {"doubts": ["Defects add very much in this crystal, as they do in semimetals. The value is only the slope at vanishing concentration, with the pure, cold crystal's Fermi level. A whole at.% would shift and blur the bands, and may add far less, as it may at room temperature.", "The small cell's value is 67% higher, so the large one's may not have converged.", "Its r²SCAN energy of formation is about 0.3 eV lower than in the small cell, and so may not have converged.", "In r²SCAN, PBEsol, RPBE and LAK the program warns that the defect's disturbance fills the supercell."]}}, {"defect": "W on the Si site", "the added resistivity in the dilute limit, in µΩ·cm per at.%, as a mean over directions": {"r²SCAN": 60.0, "PBEsol": 55.6, "RPBE": 57.4, "LAK": 62.2}, "the methods' range, as % of their mean": 11, "that resistivity along each axis, in r²SCAN": {"a": 62.9, "c": 54.1}, "that resistivity from the small cell, in r²SCAN": {"relaxed": 84.4, "with the host's atoms left on their sites": 97.7, "relaxed, with spin–orbit coupling": 109.0}, "the relaxed defect, in r²SCAN": {"nearest atoms' distances from it, Å (and those of their sites in the perfect crystal)": ["1 Si at 2.61 (2.56)", "1 W at 2.62 (2.63)", "4 W at 2.63 (2.60)", "4 Si at 2.68 (2.64)", "4 Si at 3.21 (3.21)"], "largest move of a host atom, Å": 0.05, "swelling of the crystal at a fixed number of sites, Å³, from the stress": 7.9, "Bader charge, e": 0.39, "host atoms' median Bader charges, e": {"W": 0.1, "Si": -0.05}}, "search": {"starts": 1}, "doubts": ["Some of these results are doubtful; see the notes after them."], "notes_on_the_results": {"doubts": ["Defects add very much in this crystal, as they do in semimetals. The value is only the slope at vanishing concentration, with the pure, cold crystal's Fermi level. A whole at.% would shift and blur the bands, and may add far less, as it may at room temperature.", "The small cell's value is 41% higher, so the large one's may not have converged.", "Spin–orbit coupling, which these values lack, raises the small cell's by 29%.", "In r²SCAN, PBEsol, RPBE and LAK the program warns that the defect's disturbance fills the supercell."]}}, {"defect": "Si on the W site", "the added resistivity in the dilute limit, in µΩ·cm per at.%, as a mean over directions": {"r²SCAN": 218.0, "PBEsol": 206.0, "RPBE": 178.0, "LAK": 230.0}, "the methods' range, as % of their mean": 25, "that resistivity along each axis, in r²SCAN": {"a": 270.0, "c": 114.0}, "that resistivity from the small cell, in r²SCAN": {"relaxed": 221.0, "with the host's atoms left on their sites": 250.0, "relaxed, with spin–orbit coupling": 238.0}, "the relaxed defect, in r²SCAN": {"nearest atoms' distances from it, Å (and those of their sites in the perfect crystal)": ["2 Si at 2.45 (2.29)", "2 Si at 2.64 (2.64)", "4 Si at 2.69 (2.64)", "2 W at 2.92 (2.95)", "2 Si at 2.97 (2.95)"], "largest move of a host atom, Å": 0.17, "distance from the site's middle, Å": 0.38, "swelling of the crystal at a fixed number of sites, Å³, from the stress": 3.7, "Bader charge, e": 0.03, "host atoms' median Bader charges, e": {"W": 0.1, "Si": -0.05}}, "search": {"starts": 1}, "doubts": ["Some of these results are doubtful; see the notes after them."], "notes_on_the_results": {"doubts": ["Defects add very much in this crystal, as they do in semimetals. The value is only the slope at vanishing concentration, with the pure, cold crystal's Fermi level. A whole at.% would shift and blur the bands, and may add far less, as it may at room temperature.", "In r²SCAN, PBEsol and LAK the program warns that the defect's disturbance fills the supercell."]}}], "off its composition": {"about": "The host's chemical potentials are those of dilute vacancies and antisites (and of any self-interstitials that were calculated) at a low temperature. An excess is held by the commonest of them, as long as that has under 2% of its sites at 400 °C. Near that limit, or near a switch, several defects share it. In our tests the given value was then up to 45% off at that limit, and up to severalfold or more at a switch. No second phase is allowed for, so a real compound may not get that far off its composition.", "energies of formation at the exact composition, eV": {"W begun between the sites, with a host atom displaced": {"r²SCAN": 9.91, "PBEsol": 9.58, "RPBE": 9.09}, "Si between the sites": {"r²SCAN": 6.11, "PBEsol": 6.04, "RPBE": 5.73}, "a vacancy on the W site": {"r²SCAN": 2.06, "PBEsol": 2.03, "RPBE": 1.74}, "a vacancy on the Si site": {"r²SCAN": 2.06, "PBEsol": 2.03, "RPBE": 1.75}, "W on the Si site": {"r²SCAN": 5.17, "PBEsol": 4.85, "RPBE": 4.67}, "Si on the W site": {"r²SCAN": 4.23, "PBEsol": 3.9, "RPBE": 3.66}}, "the switch for W": "As the excess grows another defect takes it over, unless a second phase forms first. In equilibrium at 400 °C, with no vibrations, the fraction of their sites that each has at that switch is about 2e-04 in r²SCAN, 2e-05 in PBEsol and 8e-03 in RPBE.", "an excess of W, below the switch": {"is held by": {"r²SCAN": "a vacancy on the Si site", "PBEsol": "a vacancy on the Si site", "RPBE": "a vacancy on the Si site"}, "added resistivity in the dilute limit, µΩ·cm for each at.% more W": {"r²SCAN": 414.0, "PBEsol": 348.0, "RPBE": 369.0}, "doubt": "Defects add very much in this crystal, as they do in semimetals. The value is only the slope at vanishing concentration, with the pure, cold crystal's Fermi level. A whole at.% would shift and blur the bands, and may add far less, as it may at room temperature."}, "an excess of W, above the switch": {"is held by": {"r²SCAN": "W on the Si site", "PBEsol": "W on the Si site", "RPBE": "W on the Si site"}, "added resistivity in the dilute limit, µΩ·cm for each at.% more W": {"r²SCAN": 60.0, "PBEsol": 55.6, "RPBE": 57.4}, "doubt": "Defects add very much in this crystal, as they do in semimetals. The value is only the slope at vanishing concentration, with the pure, cold crystal's Fermi level. A whole at.% would shift and blur the bands, and may add far less, as it may at room temperature."}, "an excess of Si": {"is held by": {"r²SCAN": "a vacancy on the W site", "PBEsol": "a vacancy on the W site", "RPBE": "a vacancy on the W site"}, "added resistivity in the dilute limit, µΩ·cm for each at.% more Si": {"r²SCAN": 103.0, "PBEsol": 108.0, "RPBE": 103.0}, "doubt": "Defects add very much in this crystal, as they do in semimetals. The value is only the slope at vanishing concentration, with the pure, cold crystal's Fermi level. A whole at.% would shift and blur the bands, and may add far less, as it may at room temperature."}}, "series": ["The resistivity of compounds for wiring that are off their composition (those whose own defects typically add over 60 µΩ·cm per at.%)", "The resistivity of self-interstitials in conductors for wiring (those whose own defects typically add over 60 µΩ·cm per at.%)", "The resistivity of vacancies in conductors for wiring (those whose own defects typically add over 60 µΩ·cm per at.%)", "The resistivity of antisites in conductors for wiring (those whose own defects typically add over 60 µΩ·cm per at.%)"], "structures, in r²SCAN": {"crystal": {"primitive vectors, Å": [[0.0, -3.2116, 0.0], [-3.2116, 0.0, 0.0], [1.6058, -1.6058, -3.902]], "atoms, Å": ["W 0 0 0", "Si -1.6058 -1.6058 -1.289", "Si 0 -3.2116 -2.6131"], "supercell, in primitive vectors": [[0, 5, 0], [-5, 0, 0], [-4, -1, 3]]}, "W begun between the sites, with a host atom displaced": {"place in the crystal, Å": [0.651, -1.606, -1.364], "nearest atoms, from there": ["W 0 0 0", "Si 2.309 0 -0.518", "Si -0.66 1.853 -1.328", "Si -0.66 -1.853 -1.328", "Si -2.395 0 0.143", "W -0.742 -1.87 1.473", "W -0.742 1.87 1.473", "Si 0.885 0 2.577", "W 1.017 0 -2.637", "W -2.189 0 -2.48", "W 2.548 -1.646 1.321", "W 2.548 1.646 1.321", "Si 0.927 -3.303 0.101", "Si 0.927 3.303 0.101", "Si -2.231 0 2.67", "Si 2.561 2.018 -1.327", "Si 2.561 -2.018 -1.327", "Si -2.305 -3.295 0.086", "Si -2.305 3.295 0.086", "Si -0.63 1.62 -3.844", "Si -0.63 -1.62 -3.844", "W 0.94 3.305 -2.581", "W 0.94 -3.305 -2.581", "Si 0.955 3.258 2.682", "Si 0.955 -3.258 2.682"]}, "Si between the sites": {"place in the crystal, Å": [0.0, -1.606, -1.951], "nearest atoms, from there": ["Si 0 0 0", "Si 0 2.066 -0.704", "Si -2.066 0 0.704", "Si 0 -2.066 -0.704", "Si 2.066 0 0.704", "W 1.625 0 -1.918", "W -1.625 0 -1.918", "W 0 -1.625 1.918", "W 0 1.625 1.918", "Si 0 1.615 -3.237", "Si 0 -1.615 -3.237", "Si 1.615 0 3.237", "Si -1.615 0 3.237", "Si -1.67 -3.267 0.689", "Si 1.67 -3.267 0.689", "Si -1.67 3.267 0.689", "Si -3.267 1.67 -0.689", "Si 1.67 3.267 0.689", "Si 3.267 1.67 -0.689", "Si -3.267 -1.67 -0.689", "Si 3.267 -1.67 -0.689"]}, "a vacancy on the W site": {"place in the crystal, Å": [0.0, 0.0, 0.0], "nearest atoms, from there": ["Si 1.561 1.561 1.253", "Si -1.561 1.561 1.253", "Si 1.561 -1.561 1.253", "Si -1.561 -1.561 1.253", "Si -1.561 1.561 -1.253", "Si 1.561 1.561 -1.253", "Si -1.561 -1.561 -1.253", "Si 1.561 -1.561 -1.253", "Si 0 0 2.606", "Si 0 0 -2.606", "W 0 -3.203 0", "W 0 3.203 0", "W -3.203 0 0", "W 3.203 0 0", "Si 0 3.213 2.61", "Si 3.213 0 2.61", "Si -3.213 0 2.61", "Si 0 -3.213 2.61", "Si 0 3.213 -2.61", "Si -3.213 0 -2.61", "Si 3.213 0 -2.61", "Si 0 -3.213 -2.61"]}, "a vacancy on the Si site": {"place in the crystal, Å": [-1.606, -1.606, -1.289], "nearest atoms, from there": ["Si 0 0 2.43", "Si 1.495 1.495 -1.274", "Si -1.495 1.495 -1.274", "Si 1.495 -1.495 -1.274", "Si -1.495 -1.495 -1.274", "W 1.647 -1.647 1.324", "W -1.647 -1.647 1.324", "W 1.647 1.647 1.324", "W -1.647 1.647 1.324", "W 0 0 -2.699", "Si 0 -3.146 0.006", "Si 0 3.146 0.006", "Si -3.146 0 0.006", "Si 3.146 0 0.006", "Si 0 3.201 2.583", "Si -3.201 0 2.583", "Si 3.201 0 2.583", "Si 0 -3.201 2.583", "W 0 3.22 -2.62", "W 3.22 0 -2.62", "W -3.22 0 -2.62", "W 0 -3.22 -2.62", "Si 1.592 1.592 3.893", "Si -1.592 1.592 3.893", "Si 1.592 -1.592 3.893", "Si -1.592 -1.592 3.893"]}, "W on the Si site": {"place in the crystal, Å": [-1.606, -1.606, -1.289], "nearest atoms, from there": ["W 0 0 0.015", "W 0 0 -2.604", "Si 0 0 2.627", "W 1.619 -1.619 1.308", "W -1.619 -1.619 1.308", "W 1.619 1.619 1.308", "W -1.619 1.619 1.308", "Si 1.634 1.634 -1.35", "Si -1.634 1.634 -1.35", "Si 1.634 -1.634 -1.35", "Si -1.634 -1.634 -1.35", "Si 0 -3.209 -0.016", "Si 0 3.209 -0.016", "Si -3.209 0 -0.016", "Si 3.209 0 -0.016", "Si 0 3.232 2.597", "Si -3.232 0 2.597", "Si 3.232 0 2.597", "Si 0 -3.232 2.597", "W 0 3.227 -2.626", "W 3.227 0 -2.626", "W -3.227 0 -2.626", "W 0 -3.227 -2.626"]}, "Si on the W site": {"place in the crystal, Å": [0.0, 0.0, 0.0], "nearest atoms, from there": ["Si 0.27 0.27 0", "Si 0.006 0.006 2.611", "Si 0.006 0.006 -2.611", "Si -1.635 -1.635 1.251", "Si -1.635 -1.635 -1.251", "Si -1.67 1.627 1.274", "Si 1.627 -1.67 1.274", "Si -1.67 1.627 -1.274", "Si 1.627 -1.67 -1.274", "Si 1.719 1.719 1.336", "Si 1.719 1.719 -1.336", "W 0.01 3.174 0", "W 3.174 0.01 0", "W -0.007 -3.229 0", "W -3.229 -0.007 0", "Si -3.231 -0.008 2.605", "Si -0.008 -3.231 2.605", "Si -3.231 -0.008 -2.605", "Si -0.008 -3.231 -2.605", "Si -0.003 3.228 2.613", "Si 3.228 -0.003 2.613", "Si -0.003 3.228 -2.613", "Si 3.228 -0.003 -2.613"]}}, "run_times": ["r²SCAN relaxation of the perfect crystal (3 atoms): 11 s on 8 vCPUs (AMD EPYC).", "r²SCAN relaxations from several starts, without symmetry, in the DFT code, 6 runs (80 to 82 atoms): 275 to 1,178 s each on 16 vCPUs (AMD EPYC).", "r²SCAN search for lower electronic states in the DFT code, 6 runs (80 to 82 atoms): 223 to 425 s each on 16 vCPUs (AMD EPYC).", "PBEsol stresses of the perfect crystal, for its volume, in the DFT code (3 atoms): 13 s on 8 vCPUs (AMD EPYC).", "PBEsol search for lower electronic states in the DFT code, 6 runs (80 to 82 atoms): 98 to 181 s each on 16 vCPUs (AMD EPYC).", "RPBE stresses of the perfect crystal, for its volume, in the DFT code (3 atoms): 18 s on 8 vCPUs (AMD EPYC).", "RPBE search for lower electronic states in the DFT code, 6 runs (80 to 82 atoms): 96 to 220 s each on 16 vCPUs (AMD EPYC).", "r²SCAN relaxation, 7 runs (224 to 226 atoms): 104 to 567 s each on 16 vCPUs (AMD EPYC).", "r²SCAN residual resistivity in the DFT code, in which at least one calculation stopped for want of memory: 479 s on 16 vCPUs (AMD EPYC).", "r²SCAN residual resistivity in the DFT code (226 atoms): 33 s on one H200.", "PBEsol residual resistivity in the DFT code, in which at least one calculation stopped for want of memory, 2 runs: 257 to 311 s each on 16 vCPUs (AMD EPYC).", "PBEsol residual resistivity in the DFT code, 2 runs (225 to 226 atoms): 25 to 29 s each on one H200.", "RPBE residual resistivity in the DFT code, in which at least one calculation stopped for want of memory, 2 runs: 209 to 287 s each on 16 vCPUs (AMD EPYC).", "RPBE residual resistivity in the DFT code, 2 runs (225 to 226 atoms): 31 to 32 s each on one H200.", "LAK stresses of the perfect crystal, for its volume, in the DFT code (3 atoms): 16 s on 8 vCPUs (AMD EPYC).", "LAK residual resistivity in the DFT code, in which at least one calculation stopped for want of memory, 2 runs: 149 to 274 s each on 16 vCPUs (AMD EPYC).", "LAK residual resistivity in the DFT code, 2 runs (225 to 226 atoms): 33 to 40 s each on one H200.", "r²SCAN residual resistivity in the DFT code, 15 runs (80 to 226 atoms): 44 to 556 s each on 16 vCPUs (AMD EPYC).", "r²SCAN+SOC residual resistivity in the DFT code, in which at least one calculation stopped for want of memory: 104 s on 16 vCPUs (AMD EPYC).", "r²SCAN+SOC residual resistivity in the DFT code (82 atoms): 35 s on one H200.", "r²SCAN single point on the perfect supercell in the DFT code, 2 runs (81 to 225 atoms): 11 to 48 s each on 16 vCPUs (AMD EPYC).", "PBEsol single point on the perfect supercell in the DFT code (225 atoms): 42 s on 16 vCPUs (AMD EPYC).", "RPBE single point on the perfect supercell in the DFT code (225 atoms): 44 s on 16 vCPUs (AMD EPYC).", "r²SCAN stresses of the perfect crystal, for its volume, in the DFT code (3 atoms): 19 s on 8 vCPUs (AMD EPYC).", "PBEsol residual resistivity in the DFT code, 4 runs (224 to 226 atoms): 187 to 306 s each on 16 vCPUs (AMD EPYC).", "RPBE residual resistivity in the DFT code, 4 runs (224 to 226 atoms): 195 to 480 s each on 16 vCPUs (AMD EPYC).", "LAK residual resistivity in the DFT code, 4 runs (224 to 226 atoms): 248 to 480 s each on 16 vCPUs (AMD EPYC).", "r²SCAN+SOC residual resistivity in the DFT code, 5 runs (80 to 82 atoms): 262 to 595 s each on 16 vCPUs (AMD EPYC)."]}